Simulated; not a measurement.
{"formula": "Li2In2GeSe6", "space_group": "Cc", "property": "relaxed structure and ground state", "method": {"name": "PBEsol", "program": "VASP 6.6.1", "in_general": "The crystal is relaxed with density functional theory in VASP, a plane-wave PAW code, using PBEsol, a GGA functional, with spin. DFT starts from a learned potential's guess (PET-MAD or PET-OMat) where that lies near the starting structure, and from the starting structure too where the guess goes far. A few collinear magnetic orders are tried wherever a moment survives, and the relaxation keeps the starting symmetry unless such an order lowers it. All this is at 0 K, for perfectly ordered crystals, without zero-point energy, spin–orbit coupling, a Hubbard U or long-range dispersion forces. VASP gives the energies, forces and stresses, and our own optimiser moves the atoms and the cell, with the stress corrected for the finite cutoff."}, "structure": {"cell": {"a": 12.673, "b": 7.446, "c": 12.638, "beta": 110.25}, "sites": [["Li", "4a", 0, 0.1006, 0], ["Li", "4a", 0.2145, 0.2986, 0.6714], ["In", "4a", 0.0271, 0.4064, 0.3173], ["In", "4a", 0.3474, 0.0714, 0.0126], ["Ge", "4a", 0.2782, 0.2324, 0.2537], ["Se", "4a", 0.0213, 0.2542, 0.5005], ["Se", "4a", 0.1962, 0.2653, 0.0579], ["Se", "4a", 0.2037, 0.9749, 0.307], ["Se", "4a", 0.2365, 0.4847, 0.3441], ["Se", "4a", 0.3994, 0.2294, 0.6252], ["Se", "4a", 0.4742, 0.2491, 0.3034]], "relaxed_in": "PBEsol", "starting_structure": "a measured one from the Crystallography Open Database", "before_relaxation": {"space_group": "Cc", "cell": {"a": 12.723, "b": 7.453, "c": 12.67, "beta": 109.83}, "sites": [["Li", "4a", 0, 0.099, 0], ["Li", "4a", 0.2073, 0.306, 0.6514], ["In", "4a", 0.0189, 0.4084, 0.3067], ["In", "4a", 0.3421, 0.0711, 0.0029], ["Ge", "4a", 0.2721, 0.2323, 0.2472], ["Se", "4a", 0.0131, 0.2558, 0.4877], ["Se", "4a", 0.1963, 0.264, 0.0536], ["Se", "4a", 0.1995, 0.9772, 0.3009], ["Se", "4a", 0.2247, 0.4853, 0.3295], ["Se", "4a", 0.3947, 0.2253, 0.6164], ["Se", "4a", 0.4654, 0.248, 0.299]]}}, "values": {"volume_Å3_per_atom": 25.43, "density_g_per_cm3": 4.69, "formation_energy_eV_per_atom": -0.667, "band_gap_eV": 1.13, "least_direct_gap_eV": 1.13, "magnetic_order": "none"}, "measured": ["Measured at an unlisted temperature: a = 12.723 Å, b = 7.453 Å, c = 12.670 Å and β = 109.83° (Yin et al., Inorganic Chemistry, 2012; COD 4329226). The relaxed volume is 1.0% smaller. In the measured cell, the relaxed fractional coordinates put every atom within 0.15 Å of its measured place."], "notes_on_the_results": {"notes": ["Relaxed Li₂In₂GeSe₆: space group Cc, 22 atoms in the primitive cell, 25.43 Å³ per atom, 4.69 g/cm³", "Neighbours: Li1 has 5 Se (4 at 2.64 to 2.67 and 1 at 3.30 Å) [distorted LiSe₅ trigonal bipyramid; 1 more Se at 3.96 Å]. Li2 has 4 Se (2 at 2.65, 1 at 2.67 and 1 at 2.70 Å) [LiSe₄, with angles of 87 to 123°]. In1 and In2 have 4 Se at 2.60 to 2.63 Å [InSe₄, with angles of 89 to 119°]. Ge has 4 Se (3 at 2.34 and 1 at 2.35 Å) [GeSe₄ tetrahedron, angles 103 to 118°]. Se1 and Se5 have 2 In at 2.60 to 2.61 Å and 2 Li at 2.65 to 2.67 Å. Se2, Se3 and Se6 have 1 Ge at 2.34 Å, 1 In at 2.62 to 2.63 Å and 1 Li at 2.64 to 2.70 Å. Se4 has 1 Ge at 2.35 Å, 1 In at 2.62 Å and 2 Li at 2.65 and 3.30 Å. The shortest Li–Ge distance is 3.62 Å, In–Ge 3.65 Å and In–In 3.90 Å.", "DFT ends in this structure both from the starting structure and from a learned potential's guess.", "Formation energy: −0.667 eV per atom, from bcc Li (space group Im-3m), tetragonal In (space group I4/mmm), Ge (space group Fd-3m) and trigonal Se (space group P3_121).", "Magnetism: no moments survive from a start with parallel spins.", "Band gap (PBEsol): 1.13 eV, direct, at Γ."]}, "run_times": {"this_calculation": ["The learned potential PET-MAD, first guess at the structure, which DFT may not use (22 atoms): 12 s on 4 vCPUs (AMD EPYC).", "VASP, PBEsol single point, 3 runs (22 atoms): from 73 s (15 k-points, spin-polarised, light settings) to 2.2 min (32 k-points) on 32 vCPUs, summing to 4.8 min.", "The learned potential PET-OMat, finite-difference Hessian to precondition DFT's relaxation, 2 runs (22 atoms): 14 to 16 s each on 4 vCPUs (AMD EPYC).", "VASP, PBEsol relaxation, 2 runs (22 atoms): 2.3 min (9 k-points, 5 steps) and 3.2 min (15 k-points, 4 steps) on 32 vCPUs (AMD EPYC).", "VASP, PBEsol single point with band energies (22 atoms, 18 k-points, bands at 74 k-points): 7.9 min on 32 vCPUs (AMD EPYC).", "Together these used 9.7 vCPU-hours."]}}